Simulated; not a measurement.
{"molecule": "BCl2(OH2)", "what": "The cross section and rate for the ionisation of aquadichloroboron by electrons, with its polarisability, in the gas", "formula": "H2BCl2O", "ligands": {"OH2": "aqua"}, "about": "Each species is calculated as one molecule in vacuum, in its lowest form found. Molecules are chosen to fill series, and some have never been made.", "series": ["The ions of MCl2(OH2), in the gas", "The ions of B(OH2)X2, in the gas", "The ions of BCl2L (L neutral), in the gas", "The ions of BClₙ(OH2), in the gas"], "method": {"structure": "The lowest form found of the neutral, a doublet, from starts that the learned potential OrbMol-v2 proposed. It was relaxed in ωB97X-D3(BJ), in PySCF.", "cross_section": "The binary-encounter-Bethe (BEB) model of Kim and Rudd (Phys. Rev. A 50, 3954), a formula with no fitted constant, on the binding and kinetic energies of Hartree–Fock orbitals from PySCF 2.15.1. Those are in def2-TZVP. The level with the largest share (97%) of the orbital that ωB97X-D3(BJ)'s ion lacks is moved to ωB97M-V's vertical ionisation energy, as is any that lies above that, and the others keep Hartree–Fock's energies, which are often too deep. The rates depend strongly on those levels, so they're rougher than the peak. It's the total over all the ions that a collision gives, but leaves out excitation followed by autoionisation. Orbitals of like energies are listed together. Atoms beyond Ne have that basis uncontracted, and SBKJC core potentials, after Huo and Kim (Chem. Phys. Lett. 319, 576). Ionisation from those cores is left out.", "on_G₀W₀'s_levels": "The same sum, on ωB97X-D3(BJ)'s orbitals in that basis, with their binding energies from PySCF's G₀W₀ (density-fitted, by analytic continuation), and with no level moved. Each estimates a band of the photoelectron spectrum, without spin–orbit coupling, though beyond about 20 eV a real band often breaks up into satellites. Levels that DFT puts deeper than 40 eV only keep DFT's energies, and are marked so. A level's make-up is Löwdin's, in the free atoms' orbitals. Each spin has levels of its own, which only roughly stand for the ion's multiplets.", "dipole_and_polarisability": "ωB97M-V without its VV10 term, in PySCF, with all electrons in x2c-TZVPPall and diffuse functions. The polarisability is the electronic part alone, from the dipole in small static fields."}, "checks_against_measurements": ["On 13 measured peak cross sections of main-group molecules (etchants, CO2 and halides of Si, Ga, Ge and Sn), BEB on Hartree–Fock's levels is off by a mean of 1.54 Å² (20.6%), and it misses the limits that were set beforehand (20% in values, 50% in their differences, and 85% of those with the right sign). Its mean signed error is -9.8%, and its largest is 3.71 Å². Its differences between related molecules are 38% off, and 10 of the 11 that are clearly not zero have the right sign. On those 13, BEB on G₀W₀'s levels is off by 22.7%, and misses the limits too. On 7 more (alcohols, oxides of nitrogen and C2H2), which are too few to judge, the two are off by 12.5% and 20.6%, or 16.1% and 19.5% with a rough value for SiMe4.", "The rates, and the cross sections away from the peak, aren't checked.", "On 240 measured photoelectron bands up to 20 eV, of 50 small closed-shell molecules with no metal (matched in order), G₀W₀ is off by a mean of 0.24 eV (1.6%) and at most 1.0 eV, which passes the limit of 3% that was set beforehand. On 58 measured first bands of closed shells, many with heavy atoms, G₀W₀ is off by a mean of 0.15 eV (1.3%) and at most 0.5 eV, which passes the limit of 3% that was set beforehand. Radicals' aren't checked.", "On 16 measured polarisabilities (of hydrides, halides, three metallocenes and OsO4), ωB97M-V is off by a mean of 0.31 Å³ (3.6%), which passes the limit of 6% that was set beforehand, as do its trends. It had no case like this one, so this counts as unchecked."], "vertical_ionisation_energy_eV": {"ωB97M-V": 7.19, "PBE0-D3(BJ)": 7.44, "r²SCAN-D4": 7.47, "B2GP-PLYP-D3(BJ)": 7.33, "CCSD(T)": 7.34}, "Hartree–Fock_orbitals_[binding_eV,kinetic_eV,electrons]": [[8.4, 29.2, 1, "moved to the ionisation energy"], [11.8, 24.8, 2], [12.3, 24.0, 2], [12.8, 26.5, 2], [13.0, 22.2, 1], [13.9, 23.1, 1], [14.4, 25.7, 1], [14.7, 25.5, 1], [16.0, 31.5, 1], [16.6, 33.6, 1], [18.7, 56.6, 2], [21.1, 50.7, 1], [21.6, 48.2, 1], [23.2, 49.6, 2], [29.2, 15.4, 2], [30.2, 16.0, 2], [40.7, 71.4, 2], [209.4, 297.0, 2], [563.3, 794.4, 2]], "BEB_cross_section_Å²": {"8 eV": 0.125, "10 eV": 0.435, "12 eV": 0.718, "15 eV": 1.91, "20 eV": 4.25, "30 eV": 7.47, "50 eV": 10.1, "70 eV": 10.6, "100 eV": 10.3, "200 eV": 8.05, "500 eV": 4.68, "1000 eV": 2.83}, "its_peak": {"eV": 72, "Å²": 10.6}, "BEB_rate_coefficient_for_Maxwellian_electrons_m³_per_s": {"kT = 2 eV": {"value": 5.3e-16, "with_the_methods'_highest_and_lowest_ionisation_energies": [4.6e-16, 5.3e-16]}, "kT = 3 eV": {"value": 3.1e-15, "with_the_methods'_highest_and_lowest_ionisation_energies": [2.8e-15, 3.1e-15]}, "kT = 5 eV": {"value": 1.7e-14, "with_the_methods'_highest_and_lowest_ionisation_energies": [1.6e-14, 1.7e-14]}, "kT = 10 eV": {"value": 7.8e-14, "with_the_methods'_highest_and_lowest_ionisation_energies": [7.6e-14, 7.8e-14]}}, "on_G₀W₀'s_levels": {"G₀W₀_levels_[binding_eV,kinetic_eV,electrons,make-up]": [[7.5, 29.7, 1, "41% B 2p, 26% Cl 3p"], [11.3, 25.0, 2, "99% Cl 3p"], [11.7, 24.4, 2, "99% Cl 3p"], [12.2, 28.4, 2, "86% Cl 3p"], [12.4, 22.7, 1, "87% Cl 3p"], [12.9, 23.7, 1, "76% Cl 3p"], [13.9, 26.0, 2, "80% Cl 3p"], [15.2, 36.2, 2, "51% Cl 3p, 28% O 2p"], [16.9, 52.4, 2, "66% O 2p"], [19.6, 49.7, 2, "66% O 2p"], [21.9, 50.3, 2, "70% O 2p, 25% H 1s"], [24.9, 15.6, 2, "79% Cl 3s"], [25.6, 16.4, 2, "76% Cl 3s"], [35.7, 71.8, 2, "69% O 2s, 21% H 1s"], [188.8, 296.6, 2, "100% B 1s", "DFT's"], [526.6, 793.8, 2, "100% O 1s", "DFT's"]], "BEB_cross_section_Å²": {"8 eV": 0.0694, "10 eV": 0.352, "12 eV": 0.702, "15 eV": 2.18, "20 eV": 4.78, "30 eV": 8.35, "50 eV": 11.2, "70 eV": 11.7, "100 eV": 11.2, "200 eV": 8.72, "500 eV": 5.05, "1000 eV": 3.04}, "its_peak": {"eV": 70, "Å²": 11.7}, "BEB_rate_coefficient_for_Maxwellian_electrons_m³_per_s": {"kT = 2 eV": 5e-16, "kT = 3 eV": 3.2e-15, "kT = 5 eV": 1.8e-14, "kT = 10 eV": 8.7e-14}, "agreement": "Its first level, at 7.49 eV, is 4% above ωB97M-V's vertical ionisation energy. Its peak is 10% above that on Hartree–Fock's levels, and its rate at kT = 3 eV is 4% above theirs."}, "in_ωB97M-V": {"dipole_moment_D": 4.48, "mean_polarisability_Å³": 8.68}, "atoms_in_ωB97X-D3(BJ)_Å": "B 0.000 0.000 0.000; Cl -1.554 -0.874 0.224; Cl 0.820 0.680 1.455; O -0.405 1.309 -0.912; H 0.028 2.095 -0.540; H -1.369 1.433 -0.881", "run_times": ["ωB97X-D3(BJ) relaxations of a neutral species, with its vibrations, and its single points in four functionals and with spin–orbit coupling, and its ions at that structure, its Hartree–Fock orbitals and its dipole in small fields, in PySCF (6 atoms): 509 s on 4 vCPUs (AMD EPYC).", "ωB97X-D3(BJ) single points of a neutral and its cation, with the neutral's Hartree–Fock orbitals and G0W0 levels, in PySCF (6 atoms): 36 s on 4 vCPUs (AMD EPYC)."]}